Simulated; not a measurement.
{"formula": "LaOF", "space_group": "R-3m", "property": "point defect", "of": {"defect": "S on F's site"}, "method": {"name": "HSE06 supercell at one k-point, with the atoms held where r²SCAN left them after a search in PBEsol, and corrected for its size", "program": "VASP 6.6.1, with our DFT code for the band gap and the permittivities, and pydefect 0.10.1 for the correction"}, "notes": ["Charges from +3 to −1 were calculated, in a supercell of 66 atoms whose images lie 10.7 Å apart. There, at one mean-value k-point, away from Γ, VASP relaxed 16 defect structures with PBEsol, and then, with r²SCAN, the best at each charge that the defect held. A relaxation stops, often at its first step in the second functional, once it is predicted to gain under 4 meV more in the first or 8 meV in the second, and that gain is counted. One that runs out of steps may have up to 50 meV left. The size correction (after Kumagai and Oba) uses a static permittivity of 12.7 to 14.7 by axis.", "The remaining notes are on the crystal's structure and ground state.", "The gap in r²SCAN is typically 20 to 30% too narrow, by our tests."], "caution": "Some of these results are doubtful; see the notes after them.", "structure": {"cell": {"a": 4.049, "c": 20.224}, "sites": [["La", "6c", 0, 0, 0.2419], ["O", "6c", 0, 0, 0.1228], ["F", "6c", 0, 0, 0.3706]], "relaxed_in": "r²SCAN", "starting_structure": "a calculated one from the Materials Project"}, "values": {"host_band_gap_eV": 5.85, "stable_charges": [3, 1, -1], "further_charges_may_be_stable": true, "transition_levels": [{"charges": "+3/+1", "above_valence_band_eV": 1.46, "below_conduction_band_eV": 4.39}, {"charges": "+1/-1", "above_valence_band_eV": 2.19, "below_conduction_band_eV": 3.66}]}, "ground_state": {"method": "r²SCAN", "program": "our DFT code", "energy_above_hull_meV_per_atom": 0, "magnetic_order": "none"}, "notes_on_the_results": {"notes": ["VASP then ran HSE06 on five of the defect's structures and on the perfect cell, with the atoms held. Those are the states that were stable in r²SCAN or might become so, and the hybrid hasn't tested any other charge. The valence-band top is the perfect cell's highest level, moved by r²SCAN's step from its k-point to the true top, and the gap of 5.9 eV is HSE06's by our DFT code.", "As the Fermi level rises through the gap, the defect's charge goes from +3 to +1, then −1. (+3/+1) lies 1.46 eV above the valence-band top and 4.39 eV below the conduction-band bottom. It takes more than one electron at once (negative U), and there the charge +2 lies 0.55 eV higher. (+1/−1) lies 2.19 eV above the valence-band top and 3.66 eV below the conduction-band bottom. It takes more than one electron at once (negative U), and there the charge 0 lies 0.66 eV higher.", "Counting from the valence-band top, the study from r²SCAN's energies, in the same gap, has (+3/+1) at 1.32 eV; (+1/−1) at 2.11 eV.", "At a charge of −1, it has 4 La at 2.70 Å, 3 F at 2.92 Å and 3 O at 3.06 Å, where F had 4 La at 2.59 Å, 3 F at 2.78 Å and 3 O at 2.91 Å. At a charge of +1, it has 1 O at 1.72 Å, 2 La at 2.73 Å and 2 F at 2.74 to 2.77 Å, where F had 4 La at 2.59 Å, 3 F at 2.78 Å and 3 O at 2.91 Å (of which 2 La are now 3.18 to 4.49 Å away, 2 O are now 4.07 Å away and 1 F is now 4.27 Å away), and lies 1.9 Å off the site. At a charge of +3, it has 2 O at 1.62 Å, 1 La at 2.67 Å and 1 F at 2.93 Å, where F had 4 La at 2.59 Å, 3 F at 2.78 Å and 3 O at 2.91 Å (of which 3 La are now 2.89 to 3.14 Å away, 1 O is now 3.13 Å away and 2 F are now 3.05 to 3.09 Å away), and lies 0.6 Å off the site, and 2 O atoms have moved 0.9 Å towards the defect's site.", "Much of the conduction-band bottom lies on La, whose 4f levels r²SCAN misplaces, so the defect's levels are less sure than usual.", "No charge more positive than +3 was calculated, though it may reach one, so a level may be missing. Only the nearest neighbours are listed, so longer bonds may be left out.", "HSE06 often makes so wide a gap too narrow, by a few tenths of an eV or, in the widest, by over 2 eV, so levels may lie further from one edge or both than is given, and one just inside the true gap may be missed."], "on_the_method": {"known_error": "Only two deep acceptors' levels were checked, which were 0.06 and 0.13 eV deeper than measured."}}, "run_times": {"this_property": ["Our DFT code, r²SCAN single point (6 atoms, 108 k-points): 5 s on 4 vCPUs (AMD EPYC).", "Our DFT code, HSE06 single point with band energies (6 atoms, 64 k-points, bands at 1 k-point): 16 s on 16 vCPUs (AMD EPYC).", "Our DFT code, r²SCAN single point with band energies (6 atoms, 196 k-points, bands at 4 k-points): 5 s on 4 vCPUs (AMD EPYC).", "Our DFT code, r²SCAN DFPT Γ-point phonons, permittivity and Born charges with their ground state (6 atoms, 108 k-points, further k-points of its own for the field's response): 23 s on 4 vCPUs (AMD EPYC).", "pydefect, finite-size charge corrections, 21 runs: 2 to 3 s each on 4 vCPUs, summing to 46 s.", "Its runs, timed or not, include those on the perfect crystal, and the semilocal search for the defect's structures."]}}